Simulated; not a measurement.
{"formula": "Ag3PdF8", "space_group": "R-3m", "property": "relaxed structure and formation energy", "method": {"name": "r²SCAN", "program": "dft", "known_error": "On oxides and halides in our tests, it missed measured formation enthalpies by 0.07 eV per atom and volumes by 1% on average. Its competing phases and elements may have used any of our builds. Put on one zero, their energies agreed within 0.13 meV per atom in nine of ten, but about one magnetic run in fifty ended in another state."}, "notes": ["A learned potential took the relaxation's first steps, and DFT finished it. No distortion of lower symmetry was looked for, except any that an order of spins or orbitals brings, so the crystal may be unstable against one.", "The hull is built from a list of measured and predicted phases of these elements, in the same method. Most of those were relaxed by a learned potential and then loosely by DFT, which in a few left the potential's cell as it was.", "In our tests the cohesive energies of 22 transition metals missed by 0.4 eV per atom on average, and a compound carries its elements' errors in proportion.", "The states at the Fermi level are averaged over about 0.1 eV.", "A label such as F1 counts that element's sites, in the structure's order.", "The formation energy is relative to fcc Ag, fcc Pd (ferromagnetic in r²SCAN, unlike the real metal; the moments lower that metal by about 10 meV per Pd atom) and F₂ molecules.", "Our list of phases has no other structure of this formula, so none was compared.", "Without a U, r²SCAN can turn an insulating oxide or halide with moments into a metal.", "r²SCAN can give a metal moments that are too large, or that the real one lacks, and can choose the wrong order."], "caution": "Some of these results are doubtful; see the notes after them.", "values": {"formation_energy_eV_per_atom": -1.413, "energy_above_hull_meV_per_atom": 0, "cohesive_energy_eV_per_atom": 3.06, "band_gap_eV": 0.0, "states_at_fermi_level_per_eV_per_atom": 0.37, "unenhanced_sommerfeld_coefficient_mJ_per_K2_per_mol_of_atoms": 0.86, "density_g_per_cm3": 5.88, "volume_Å3_per_atom": 13.7, "magnetic_order": "ferromagnetic", "kind_of_order_is_decided_in_this_method": false, "net_moment_μB_per_formula_unit": 1.0, "dimensions_of_bonding": 3, "is_polar": false, "nearest_neighbours_Å": {"Pd–F": 1.94, "Ag–F": 2.17}, "neighbours": {"Ag": "8 F (2 at 2.17, 2 at 2.37 and 4 at 2.70 Å) [distorted AgF₈ cube]", "Pd": "6 F at 1.94 Å [PdF₆ octahedron]", "F1": "3 Ag at 2.17 Å", "F2": "1 Pd at 1.94 Å and 3 Ag (1 at 2.37 and 2 at 2.70 Å)"}, "shortest_distances_of_other_pairs_Å": {"Ag–Ag": 3.75, "Ag–Pd": 3.75}, "lowest_mixture_of_other_formulas": [{"formula": "Ag2PdF6", "space_group": "P4_2/mnm", "share_of_atoms": 0.75, "formation_energy_eV_per_atom": -1.435, "structure_is_from": "OQMD"}, {"formula": "AgF2", "space_group": "Pbca", "share_of_atoms": 0.25, "formation_energy_eV_per_atom": -1.328, "structure_is_from": "the Materials Project"}], "energy_above_that_mixture_meV_per_atom": -5}, "structure": {"cell": {"a": 7.495, "c": 10.135}, "sites": [["Ag", "9d", 0.5, 0, 0.5], ["Pd", "3b", 0, 0, 0.5], ["F", "6c", 0, 0, 0.1514], ["F", "18h", 0.1248, 0.8752, 0.6056]], "relaxed_in": "r²SCAN", "before_relaxation": {"source": "a guess, made by putting other elements into another crystal's structure, and relaxing or resizing it with learned potentials", "space_group": "R-3m", "cell": {"a": 7.492, "c": 10.057}, "sites": [["Ag", "9d", 0.5, 0, 0.5], ["Pd", "3b", 0, 0, 0.5], ["F", "6c", 0, 0, 0.1471], ["F", "18h", 0.1248, 0.8752, 0.6076]]}}, "notes_on_the_results": {"notes": ["Through its 8 F, Ag shares edges with 8 Ag and 2 Pd, and corners with 2 Pd. Through its 6 F, Pd shares edges with 6 Ag, and corners with 6 Ag.", "The relaxed crystal is itself among the listed phases, one built by analogy with a form of CeAg₃F₈.", "The magnetic order is undecided, since the lowest states are too close to rank with confidence.", "Its Fermi level lies about 0.3 eV below a gap of about 0.6 eV, with 1 hole between them for every 12 atoms."]}, "run_times": {"relaxation_and_ground_state": ["The learned potential PET-MAD, first guess at the structure, which DFT may not use (12 atoms): 13 s on 4 vCPUs (AMD EPYC).", "r²SCAN single point, 6 runs (12 atoms): from 9 s (175 k-points, light settings) to 14 s (6×6×6 k-mesh, spin-polarised, light settings) on 4 vCPUs (AMD EPYC), summing to 73 s.", "r²SCAN single point, 8 runs (spin-polarised): from 9 s (24 atoms, 98 k-points, light settings) to 35 s (24 atoms, 108 k-points, light settings) on 16 vCPUs (AMD EPYC), summing to 2.4 min.", "r²SCAN relaxation (12 atoms, 256 k-points, spin-polarised, 5 steps): 11 s on 16 vCPUs (AMD EPYC).", "r²SCAN single point with band energies, 4 runs (12 atoms, 640 k-points, spin-polarised): from 11 s (bands at 19 k-points) to 17 s (bands at 155 k-points) on 16 vCPUs (AMD EPYC), summing to 56 s.", "Together these used 61 vCPU-minutes."]}}